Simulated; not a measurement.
{"formula": "Ba2Pt4Ga3Ge", "space_group": "P-4m2", "property": "electric field gradients and quadrupole couplings", "method": {"name": "r²SCAN", "program": "dft", "known_error": "These runs use's own PAW data, which differ from the ground state's."}, "notes": ["The gradients are for atoms at rest. Vzz is the tensor's principal value of largest size. A coupling is the size of eQVzz/h, for the isotope's tabulated quadrupole moment Q (Stone, IAEA, INDC(NDS)-0833, 2021). A site's number counts its element's sites in the structure's order.", "Spin–orbit coupling is left out, which can move the gradients at and beside Pt. In our tests it moved some heavy elements' by next to nothing, and Bi's in Bi₂Se₃ by over half."], "caution": "Some of these results are doubtful; see the notes after them.", "structure": {"cell": {"a": 4.53, "c": 10.216}, "sites": [["Ba", "2g", 0, 0.5, 0.248], ["Pt", "1a", 0, 0, 0], ["Pt", "1b", 0.5, 0.5, 0], ["Pt", "2g", 0, 0.5, 0.6206], ["Ga", "1c", 0.5, 0.5, 0.5], ["Ga", "2g", 0, 0.5, 0.8799], ["Ge", "1d", 0, 0, 0.5]], "relaxed_in": "r²SCAN", "starting_structure": "a calculated one from the Alexandria database"}, "values": {"sites": {"Ba": {"Vzz_1e21_V_per_m2": 1.33, "asymmetry": 0.12, "isotope": "137Ba", "quadrupole_coupling_size_MHz": 7.58, "highest_NQR_line_MHz": 3.8}, "Pt1": {"Vzz_1e21_V_per_m2": 23.0, "asymmetry": 0.0, "Vzz_axis": "along c"}, "Pt2": {"Vzz_1e21_V_per_m2": 23.1, "asymmetry": 0.0, "Vzz_axis": "along c"}, "Pt3": {"Vzz_1e21_V_per_m2": 14.9, "asymmetry": 0.38, "Vzz_axis": "at right angles to c"}, "Ga1": {"Vzz_1e21_V_per_m2": 0.52, "asymmetry": 0.0, "isotope": "69Ga", "quadrupole_coupling_size_MHz": 2.14, "highest_NQR_line_MHz": 1.07}, "Ga2": {"Vzz_1e21_V_per_m2": -3.43, "asymmetry": 0.09, "isotope": "69Ga", "quadrupole_coupling_size_MHz": 14.2, "highest_NQR_line_MHz": 7.11}, "Ge": {"Vzz_1e21_V_per_m2": -5.23, "asymmetry": 0.0, "isotope": "73Ge", "quadrupole_coupling_size_MHz": 24.8, "highest_NQR_line_MHz": 4.13}}}, "ground_state": {"method": "r²SCAN", "program": "dft", "energy_above_hull_meV_per_atom": 53, "magnetic_order": "none"}, "notes_on_the_results": {"notes": ["By Löwdin's projections in the DFT code, Pt1's d orbitals hold 9.07 electrons, and dxy + dx²−y² − (dxz + dyz)/2 − dz² is −0.09, with z along the axis of Vzz; Pt2's d orbitals hold 9.07 electrons, and dxy + dx²−y² − (dxz + dyz)/2 − dz² is −0.08, with z along the axis of Vzz; Pt3's d orbitals hold 9.01 electrons, and dxy + dx²−y² − (dxz + dyz)/2 − dz² is +0.02, with z along the axis of Vzz. These counts move charge from anions to cations, so they compare only between sites with like neighbours, and to about 0.03 electron. A positive imbalance makes Vzz more positive, but uneven p orbitals, which aren't counted, often outweigh it.", "The gradient at Pt1, Pt2 and Pt3 is what is left of large parts that cancel.", "At Ba, Ga1, Ga2 and Ge, a coarser mesh of k-points may change the gradient by up to a quarter, or by 0.04 × 10²¹ V/m² where it is small.", "We haven't compared a gradient at Pt1, Pt2 and Pt3 with measurement, so the known error doesn't cover it."]}, "run_times": {"this_property": ["r²SCAN single point with electric field gradients (10 atoms, 1,960 k-points): 2.1 min on 4 vCPUs (Intel Xeon).", "r²SCAN single point with electric field gradients on a coarser k-mesh as a check (10 atoms, 968 k-points): 2.8 min on 4 vCPUs (Intel Xeon).", "r²SCAN single point (10 atoms, 432 k-points): 49 s on 4 vCPUs (AMD EPYC).", "Together these used 23 vCPU-minutes."]}}